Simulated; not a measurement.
{"formula": "Ca2IrPd3Ga4", "space_group": "P-4m2", "property": "Bader charges", "method": {"name": "r²SCAN, with Bader's analysis of the density", "program": "our DFT code", "known_error": "In our tests on over 100 crystals, our DFT code's and VASP's mean charges of an element differed by 0.01 e in the median, and by about 0.3 e at most, in perchlorates, where our DFT code's match a calculation with all the electrons."}, "notes": ["Sites are numbered by element in the order of the structure's list, and are given only where an element's atoms differ by 0.05 e or more.", "A Bader charge is not an oxidation state: in a salt it's usually smaller, and in an alloy it also counts how the atoms share the space.", "Our own script averages the atoms' charges, and gives any maximum of the density on a bond between two like atoms of a non-metal or metalloid to those atoms.", "Electrons between the atoms, as in an electride, count as an atom's unless the density has a maximum there.", "The values leave out spin–orbit coupling."], "structure": {"cell": {"a": 4.235, "c": 10.346}, "sites": [["Ca", "2g", 0, 0.5, 0.243], ["Ir", "1a", 0, 0, 0], ["Pd", "1b", 0.5, 0.5, 0], ["Pd", "2g", 0, 0.5, 0.6342], ["Ga", "1c", 0.5, 0.5, 0.5], ["Ga", "1d", 0, 0, 0.5], ["Ga", "2g", 0, 0.5, 0.874]], "relaxed_in": "r²SCAN", "starting_structure": "a calculated one from the Alexandria database"}, "values": {"mean_charges_e": {"Ca": 1.45, "Ir": -1.12, "Pd": -0.96, "Ga": 0.27}, "charges_of_unlike_sites_e": {"Pd1": -0.62, "Pd2": -1.13}, "mean_basin_volumes_Å3": {"Ca": 13.8, "Ir": 24.2, "Pd": 23.1, "Ga": 16.1}}, "ground_state": {"method": "r²SCAN", "program": "our DFT code", "energy_above_hull_meV_per_atom": 26, "magnetic_order": "none"}, "run_times": {"this_property": ["Our DFT code, r²SCAN single point with Bader charges (10 atoms, 486 k-points): 47 s on 4 vCPUs (AMD EPYC)."]}}